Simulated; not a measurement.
{"formula": "Ba5Sb9", "space_group": "Fdd2", "property": "electric field gradients and quadrupole couplings", "method": {"name": "r²SCAN+rVV10", "program": "dft", "known_error": "In our tests on 74 crystals, 83 quadrupole couplings of various elements lay typically 10% from the measured ones, and within 25% four times in five, though small ones can be far off."}, "notes": ["The gradients are for atoms at rest. Vzz is the tensor's principal value of largest size. A coupling is the size of eQVzz/h, for the isotope's tabulated quadrupole moment Q (Stone, IAEA, INDC(NDS)-0833, 2021). A site's number counts its element's sites in the structure's order.", "Spin–orbit coupling is left out, which can move the gradients at and beside Sb. In our tests it moved some heavy elements' by next to nothing, and Bi's in Bi₂Se₃ by over half."], "caution": "Some of these results are doubtful; see the notes after them.", "values": {"sites": {"Ba1": {"Vzz_1e21_V_per_m2": 5.05, "asymmetry": 0.44, "isotope": "137Ba", "quadrupole_coupling_size_MHz": 28.8, "highest_NQR_line_MHz": 14.9}, "Ba2": {"Vzz_1e21_V_per_m2": -3.18, "asymmetry": 0.3, "isotope": "137Ba", "quadrupole_coupling_size_MHz": 18.1, "highest_NQR_line_MHz": 9.19}, "Ba3": {"Vzz_1e21_V_per_m2": 4.44, "asymmetry": 0.27, "isotope": "137Ba", "quadrupole_coupling_size_MHz": 25.3, "highest_NQR_line_MHz": 12.8}, "Sb1": {"Vzz_1e21_V_per_m2": -38.6, "asymmetry": 0.45, "Vzz_axis": "at 89° to its shortest bond (to Sb)", "isotope": "121Sb", "quadrupole_coupling_size_MHz": 506, "highest_NQR_line_MHz": 146}, "Sb2": {"Vzz_1e21_V_per_m2": -27.7, "asymmetry": 0.75, "Vzz_axis": "at 89° to its shortest bond (to Sb)", "isotope": "121Sb", "quadrupole_coupling_size_MHz": 363, "highest_NQR_line_MHz": 100}, "Sb3": {"Vzz_1e21_V_per_m2": 44.8, "asymmetry": 0.2, "Vzz_axis": "towards a neighbouring Sb", "isotope": "121Sb", "quadrupole_coupling_size_MHz": 588, "highest_NQR_line_MHz": 175}, "Sb4": {"Vzz_1e21_V_per_m2": -37.6, "asymmetry": 0.45, "Vzz_axis": "at 89° to its shortest bond (to Sb)", "isotope": "121Sb", "quadrupole_coupling_size_MHz": 494, "highest_NQR_line_MHz": 143}, "Sb5": {"Vzz_1e21_V_per_m2": -31.9, "asymmetry": 0.74, "Vzz_axis": "at 85° to its shortest bond (to Sb)", "isotope": "121Sb", "quadrupole_coupling_size_MHz": 419, "highest_NQR_line_MHz": 116}}}, "structure": {"cell": {"a": 17.727, "b": 20.934, "c": 11.362}, "sites": [["Ba", "8a", 0, 0, 0], ["Ba", "16b", 0.0151, 0.1066, 0.3686], ["Ba", "16b", 0.0244, 0.1941, 0.7832], ["Sb", "8a", 0, 0, 0.5963], ["Sb", "16b", 0.043, 0.3379, 0.6045], ["Sb", "16b", 0.1121, 0.2352, 0.4877], ["Sb", "16b", 0.1182, 0.0438, 0.7404], ["Sb", "16b", 0.1131, 0.1672, 0.0677]], "relaxed_in": "r²SCAN+rVV10", "starting_structure": "a guess, made by putting other elements into another crystal's structure, and relaxing or resizing it with learned potentials"}, "ground_state": {"method": "r²SCAN+rVV10", "program": "dft", "energy_above_hull_meV_per_atom": 76, "magnetic_order": "none"}, "notes_on_the_results": {"notes": ["By Löwdin's projections, Sb1's p orbital along the axis of Vzz holds 1.50 electrons, and the two across it 1.01 each on average; Sb3's p orbital along the axis of Vzz holds 0.88 electrons, and the two across it 1.41 each on average; Sb4's p orbital along the axis of Vzz holds 1.45 electrons, and the two across it 1.02 each on average. These counts move charge from anions to cations, so they compare only between sites with like neighbours, and to about 0.03 electron. In our tests such counts followed large changes of a gradient, but not always those of about 10%.", "At Ba1, Ba2 and Ba3, a coarser mesh of k-points may change the gradient by up to a quarter, or by 0.04 × 10²¹ V/m² where it is small."]}, "run_times": {"this_property": ["r²SCAN+rVV10 single point with electric field gradients, 2 runs (28 atoms): 96 s (48 k-points) and 2.3 min (5×5×5 k-mesh) on 16 vCPUs (Intel Xeon).", "r²SCAN+rVV10 single point (28 atoms, 96 k-points): 83 s on 16 vCPUs (AMD EPYC).", "Together these used 85 vCPU-minutes."]}}